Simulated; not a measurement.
{"formula": "IO2", "space_group": "P2_1/c", "property": "electric field gradients and quadrupole couplings", "method": {"name": "r²SCAN+rVV10", "program": "dft", "known_error": "In our tests on 74 crystals, 83 quadrupole couplings of various elements lay typically 10% from the measured ones, and within 25% four times in five, though small ones can be far off."}, "notes": ["The gradients are for atoms at rest. Vzz is the tensor's principal value of largest size. A coupling is the size of eQVzz/h, for the isotope's tabulated quadrupole moment Q (Stone, IAEA, INDC(NDS)-0833, 2021). A site's number counts its element's sites in the structure's order.", "Spin–orbit coupling is left out, which can move the gradients at and beside I. In our tests it moved some heavy elements' by next to nothing, and Bi's in Bi₂Se₃ by over half.", "The remaining notes are on the crystal's structure and ground state.", "The gap in r²SCAN+rVV10 is typically 20 to 30% too narrow, by our tests."], "values": {"sites": {"I1": {"Vzz_1e21_V_per_m2": -172, "asymmetry": 0.24, "Vzz_axis": "at 88° to its shortest bond (to O)", "isotope": "127I", "quadrupole_coupling_size_MHz": 2868, "highest_NQR_line_MHz": 851}, "I2": {"Vzz_1e21_V_per_m2": -55.2, "asymmetry": 0.37, "Vzz_axis": "at 49° to its shortest bond (to O)", "isotope": "127I", "quadrupole_coupling_size_MHz": 919, "highest_NQR_line_MHz": 269}, "O1": {"Vzz_1e21_V_per_m2": 15.0, "asymmetry": 0.48, "isotope": "17O", "quadrupole_coupling_size_MHz": 9.26, "highest_NQR_line_MHz": 2.67}, "O2": {"Vzz_1e21_V_per_m2": 16.0, "asymmetry": 0.45, "isotope": "17O", "quadrupole_coupling_size_MHz": 9.9, "highest_NQR_line_MHz": 2.86}, "O3": {"Vzz_1e21_V_per_m2": 15.0, "asymmetry": 0.63, "isotope": "17O", "quadrupole_coupling_size_MHz": 9.3, "highest_NQR_line_MHz": 2.62}, "O4": {"Vzz_1e21_V_per_m2": 15.2, "asymmetry": 0.13, "isotope": "17O", "quadrupole_coupling_size_MHz": 9.39, "highest_NQR_line_MHz": 2.81}}}, "structure": {"cell": {"a": 7.663, "b": 6.682, "c": 8.267, "beta": 116.2}, "sites": [["I", "4e", 0.1381, 0.1305, 0.3106], ["I", "4e", 0.3234, 0.7433, 0.1398], ["O", "4e", 0.0588, 0.7428, 0.5067], ["O", "4e", 0.3098, 0.0516, 0.2097], ["O", "4e", 0.3148, 0.0482, 0.5528], ["O", "4e", 0.3199, 0.6492, 0.3415]], "relaxed_in": "r²SCAN+rVV10", "starting_structure": "a measured one from the Crystallography Open Database"}, "ground_state": {"method": "r²SCAN+rVV10", "program": "dft", "energy_above_hull_meV_per_atom": 13, "magnetic_order": "none"}, "notes_on_the_results": {"notes": ["By Löwdin's projections, I1's p orbital along the axis of Vzz holds 1.95 electrons, and the two across it 0.85 each on average; I2's p orbital along the axis of Vzz holds 1.10 electrons, and the two across it 0.86 each on average. These counts move charge from anions to cations, so they compare only between sites with like neighbours, and to about 0.03 electron. In our tests such counts followed large changes of a gradient, but not always those of about 10%."]}, "run_times": {"this_property": ["r²SCAN+rVV10 single point with electric field gradients (24 atoms, 120 k-points): 16 s on 16 vCPUs (AMD EPYC).", "r²SCAN+rVV10 single point (24 atoms, 120 k-points): 24 s on 16 vCPUs (AMD EPYC).", "Together these used 11 vCPU-minutes."]}}